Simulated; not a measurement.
{"series": "Knocking the modifier's own atom off bare Cu(111), along the normal (1 in the cell, or 1.5 per nm²)", "what_changes": "the modifier, and with it the site", "about": "These values are gathered from the members' own records, and the series may have further members that aren't given here. A pair of members is compared in the methods that have both. The methods disagree on it if two put it in opposite orders, each by more than any stated margin, and it's otherwise too close to tell if one is within that margin. Signs are counted likewise. A percentage is null where the mean size is within the margin. Agreement between methods doesn't show that they're right.", "quantities": [{"quantity": "the least kick that takes it off, in eV", "methods_and_checks": ["Molecular dynamics in r²SCAN in VASP, on few k-points, with each threshold found to within 3%. Where surfaces are compared, each has one site, chosen for its few bonds to the host, and beside a foreign atom if any is. It needn't be the easiest site. A group's atoms all get the same velocity, and the threshold for a recoil of just one of them could be quite different. A sample was searched again in other functionals. Three thresholds in r²SCAN were checked against electron-beam damage. A threshold's largest part is the energy to free an atom, which was checked by 24 elements' cohesive energies, without zero-point or spin–orbit terms. In r²SCAN those are a mean of 0.36 eV (6%) off, and the differences between elements 0.51 eV (25%), of which 94% have the right sign. The three thresholds meet the marks that were set beforehand, but those differences miss theirs, of 20%, so a comparison between elemental solids is rough."], "members": [{"member": "added Br: Br from atom 60, with 3 bonds to Cu", "r²SCAN": 3.37}, {"member": "added Cl: Cl from atom 60, with 3 bonds to Cu", "r²SCAN": 3.57}, {"member": "added F: F from atom 60, with 3 bonds to Cu", "note": "Its own record lists doubts.", "r²SCAN": 4.25}, {"member": "added H: H from atom 60, with 3 bonds to Cu", "r²SCAN": 2.65}, {"member": "added I: I from atom 60, with 3 bonds to Cu", "r²SCAN": 3.06}, {"member": "added N: N from atom 60, with 3 bonds to Cu", "r²SCAN": 3.69}, {"member": "added O: O from atom 60, with 3 bonds to Cu", "note": "Its own record lists doubts.", "r²SCAN": 4.89}, {"member": "added S: S from atom 60, with 3 bonds to Cu", "r²SCAN": 4.87}]}, {"quantity": "the frozen removal energy, in eV", "methods_and_checks": ["In VASP, on few k-points. The energy to take the kicked atoms far away with every atom frozen, theirs and the slab's, as single points on the r²SCAN structure. The slab and the free atoms are each neutral, and each the lowest that a few starting spins led to. The other methods start from r²SCAN's electronic states, and only rVV10 has long-range dispersion. Nothing relaxes, so it's more than a desorption energy. It can't be measured."], "members": [{"member": "added Br: Br from atom 60, with 3 bonds to Cu", "r²SCAN": 3.22, "r²SCAN+rVV10": 3.4, "PBEsol": 3.38, "RPBE": 2.57}, {"member": "added Cl: Cl from atom 60, with 3 bonds to Cu", "r²SCAN": 3.47, "r²SCAN+rVV10": 3.64, "PBEsol": 3.7, "RPBE": 2.9}, {"member": "added F: F from atom 60, with 3 bonds to Cu", "note": "Its own record lists doubts.", "r²SCAN": 4.15, "r²SCAN+rVV10": 4.24, "PBEsol": 4.41, "RPBE": 3.68}, {"member": "added H: H from atom 60, with 3 bonds to Cu", "r²SCAN": 2.65, "r²SCAN+rVV10": 2.68, "PBEsol": 2.72, "RPBE": 2.31}, {"member": "added I: I from atom 60, with 3 bonds to Cu", "r²SCAN": 2.89, "r²SCAN+rVV10": 3.13, "PBEsol": 3.12, "RPBE": 2.29}, {"member": "added N: N from atom 60, with 3 bonds to Cu", "r²SCAN": 3.53, "r²SCAN+rVV10": 3.65, "PBEsol": 4.36, "RPBE": 3.26}, {"member": "added O: O from atom 60, with 3 bonds to Cu", "note": "Its own record lists doubts.", "r²SCAN": 4.7, "r²SCAN+rVV10": 4.82, "PBEsol": 5.28, "RPBE": 4.19}, {"member": "added S: S from atom 60, with 3 bonds to Cu", "r²SCAN": 4.59, "r²SCAN+rVV10": 4.76, "PBEsol": 4.99, "RPBE": 3.94}], "agreement": {"margin": 0.1, "all methods": {"on_each_member's_sign": {"agree": 8, "disagree": 0}, "on_each_pair's_order": {"agree": 24, "disagree": 0, "too_close_to_tell": 4}}, "r²SCAN+rVV10 against r²SCAN": {"on_each_member's_sign": {"agree": 8, "disagree": 0}, "on_each_pair's_order": {"agree": 26, "disagree": 0, "too_close_to_tell": 2}, "mean_difference": 0.14, "mean_absolute_difference_as_percent_of_the_mean_size": 3.8, "mean_absolute_difference_in_changes_between_members_as_percent_of_their_mean_size": 8.2}, "PBEsol against r²SCAN": {"on_each_member's_sign": {"agree": 8, "disagree": 0}, "on_each_pair's_order": {"agree": 26, "disagree": 0, "too_close_to_tell": 2}, "mean_difference": 0.345, "mean_absolute_difference_as_percent_of_the_mean_size": 9.5, "mean_absolute_difference_in_changes_between_members_as_percent_of_their_mean_size": 31.0}, "RPBE against r²SCAN": {"on_each_member's_sign": {"agree": 8, "disagree": 0}, "on_each_pair's_order": {"agree": 26, "disagree": 0, "too_close_to_tell": 2}, "mean_difference": -0.508, "mean_absolute_difference_as_percent_of_the_mean_size": 13.9, "mean_absolute_difference_in_changes_between_members_as_percent_of_their_mean_size": 18.1}}}]}